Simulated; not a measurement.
{"formula": "Co2GeO4", "space_group": "R-3m", "property": "lattice thermal conductivity", "of": {"temperature_K": 300}, "method": {"name": "the phonons' Boltzmann equation with three-phonon, four-phonon and isotope scattering but none by spins, and wave-like tunnelling between branches, on forces from r²SCAN+U", "program": "The DFT code, phono3py 4.13 and FourPhonon 1.3, with our own scripts for the force constants", "known_error": "In our test of r²SCAN near 300 K on 44 crystals that are bonded in three dimensions, it lay typically 13% above single crystals' measured values and 50% above polycrystals', and one in ten was off by a factor of 2. None of those was a metal or a magnet, or held hydrogen."}, "notes": ["Those differ slightly, which adds to the error of any difference between the runs, and can by itself fail a check.", "The crystal is taken as perfectly ordered, and any mixing of its elements on one kind of site, as in a solid solution, would usually lower the conductivity, and greatly if their masses differ widely.", "The conductivity is a mean over directions, for the perfect lattice as it is at 0 K, whether or not that survives to this temperature.", "The force constants were fitted to the forces in 46 randomly displaced supercells, with Born charges found by perturbation theory with PBEsol+U, on the crystal as relaxed in that, with a U of 3.32 eV on Co.", "The strongest bonds set the cubic forces' share, which says little of a loosely held atom.", "The carriers' medians are weighted by the heat that each mode carries, and that of the free path needn't be the product of the other two. These medians follow whichever modes still carry the heat, so more scattering can raise them.", "Branches are counted from the lowest at each wavevector.", "The phonons' mesh has 729 wavevectors, and a listed mode's share of the heat is that of all its equivalent wavevectors together. The modes nearest Γ also stand for the longer waves that the mesh misses, so their shares, and those of the lowest frequencies, depend on the mesh.", "Tunnelling between branches is in the conductivity, and is left out of the shares of the heat and of the medians.", "The grains' walls are taken to scatter every phonon. The values by axis within one grain have the bulk crystal's tunnelling.", "An element's sites are numbered in the order in which the structure lists them.", "The heat capacity and the diffusivity too are the vibrations' alone.", "Wavevectors q are in the reciprocal axes of the conventional cell.", "The remaining notes are on the crystal's structure and ground state.", "In our tests on oxides, the gap in r²SCAN with a U missed measured ones by 0.5 eV on average, and was about as often too wide as too narrow.", "r²SCAN+U can choose the wrong magnetic order, or give one to a crystal that really has none.", "With a U, an order of the d orbitals can distort a crystal far more than it really does."], "values": {"conductivity_W_per_m_K": 23, "conductivity_by_axis_W_per_m_K": {"a": 22, "b": 22, "c": 24}, "isotopically_pure_conductivity_W_per_m_K": 23, "conductivity_in_100_nm_grains_W_per_m_K": 11, "conductivity_by_axis_within_one_100_nm_grain_W_per_m_K": {"a": 11, "b": 11, "c": 12}, "frequency_below_which_heat_is_carried_in_100_nm_grains_cm-1": {"50%": 116, "90%": 234}, "percent_of_heat_by_the_lowest_three_branches_in_100_nm_grains": 66, "lattice_thermal_diffusivity_mm2_per_s": 7.4, "isochoric_heat_capacity_MJ_per_m3_K": 3.05, "heat_carriers": {"median_free_path_nm": 100, "median_speed_km_per_s": 3.6, "median_lifetime_ps": 24, "percent_of_heat_capacity_that_carries_half_the_heat": 0.83}, "frequency_below_which_heat_is_carried_cm-1": {"50%": 77, "90%": 181}, "percent_of_heat_by_frequency_cm-1": {"0 to 50": 17, "50 to 75": 28, "75 to 100": 16, "100 to 125": 15, "125 to 150": 8, "150 to 175": 5, "175 to 200": 3, "200 to 225": 2, "225 to 250": 2, "over 250": 4}, "percent_of_heat_by_branch": {"1": 20, "2": 32, "3": 30, "4": 2, "5": 1, "6": 2, "7 to 42": 13}, "modes_that_carry_the_most_heat": [{"branch": 3, "at": "q = (1/9, 0, 0)", "equivalent_wavevectors": 6, "frequency_cm-1": 52, "speed_km_per_s": 7.1, "lifetime_ps": 97, "percent_of_heat": 8.8}, {"branch": 3, "at": "q = (0, 0, 1/3)", "equivalent_wavevectors": 2, "frequency_cm-1": 56, "speed_km_per_s": 7.2, "lifetime_ps": 100, "percent_of_heat": 3.9}, {"branch": 3, "at": "q = (1/9, 0, 1/3)", "equivalent_wavevectors": 6, "frequency_cm-1": 76, "speed_km_per_s": 6.9, "lifetime_ps": 43, "percent_of_heat": 3.5}, {"branch": 2, "at": "q = (1/9, 0, 0)", "equivalent_wavevectors": 6, "frequency_cm-1": 26, "speed_km_per_s": 3.6, "lifetime_ps": 130, "percent_of_heat": 3.0}, {"branch": 2, "at": "q = (0, 1/9, 1/3)", "equivalent_wavevectors": 6, "frequency_cm-1": 40, "speed_km_per_s": 3.7, "lifetime_ps": 120, "percent_of_heat": 2.7}, {"branch": 2, "at": "q = (1/9, 0, 1/3)", "equivalent_wavevectors": 6, "frequency_cm-1": 40, "speed_km_per_s": 3.8, "lifetime_ps": 95, "percent_of_heat": 2.3}, {"branch": 3, "at": "q = (0, 1/9, 1/3)", "equivalent_wavevectors": 6, "frequency_cm-1": 74, "speed_km_per_s": 6.9, "lifetime_ps": 26, "percent_of_heat": 2.0}, {"branch": 1, "at": "q = (0, 1/9, 1/3)", "equivalent_wavevectors": 6, "frequency_cm-1": 39, "speed_km_per_s": 3.7, "lifetime_ps": 86, "percent_of_heat": 2.0}], "heat_capacity_weighted_anharmonic_linewidth_percent_of_frequency": 1.4, "cubic_forces_at_classical_thermal_displacements_percent_of_harmonic": 16, "four_phonon_percent_of_heat_carrying_phonons_scattering": 3, "tunnelling_percent_of_conductivity": 2}, "structure": {"cell": {"a": 5.897, "c": 14.423}, "sites": [["Co", "3a", 0, 0, 0], ["Co", "9d", 0.5, 0, 0.5], ["Ge", "6c", 0, 0, 0.3756], ["O", "6c", 0, 0, 0.2525], ["O", "18h", 0.1645, 0.8355, 0.5833]], "relaxed_in": "r²SCAN+U (U = 2.3 eV on Co)", "starting_structure": "a calculated one from the Materials Project"}, "ground_state": {"method": "r²SCAN+U", "program": "dft", "energy_above_hull_meV_per_atom": 0, "magnetic_order": "antiferromagnetic"}, "notes_on_the_results": {"notes": ["The forces are those of the antiferromagnetic state that was calculated, at 0 K. Its spins or orbitals then have less symmetry than the crystal, so the fit averages the force constants over their domains, and misses the harmonic forces by 2.6%. Heat that the spins carry is left out, and so is their scattering of phonons. That scattering would lower the lattice's part, above all where the spins are disordered. In our test at 300 K, MnF₂, MnO and MnTe, and NiO and Fe₂O₃ with a U, came out at 0.7 to 1.4 times their measured conductivities, but Cr₂O₃ at 3.4 times.", "The conductivity would be 4% higher without four-phonon scattering, and unchanged in the relaxation-time approximation.", "Our own correction for the longest sound waves, which phono3py's mesh samples poorly, gives 14% of the conductivity.", "Tunnelling isn't calculated again for the mean values without four-phonon scattering, with one isotope of each element and in grains, but is held at 0.51 W/(m K).", "By the fitted force constants, the lowest optical mode at Γ is 143 cm⁻¹, with 93% of its kinetic energy on Co (61% on Co2 and 32% on Co1); and the lowest mode of the waves that double the cell, at q = (1/2, 0, 1/2), is 112 cm⁻¹, moving the atoms mostly perpendicular to c, with 64% of its kinetic energy on Co (40% on Co2 and 24% on Co1), 22% on O (14% on O2) and 15% on Ge.", "A separate calculation of its harmonic spectrum, by frozen waves, found no imaginary mode at its own wavevectors.", "The remaining notes are on the crystal's structure and ground state.", "The crystal's structure is within 0.1 Å of space group Fd-3m.", "The crystal's relaxation began in space group Fd-3m with 14 atoms in the primitive cell, and didn't keep that symmetry."]}, "run_times": {"this_property": ["Drawing of randomly displaced supercells: 3 s on 4 vCPUs (Intel Xeon).", "r²SCAN+U single point, 48 runs (spin-polarised): from 38 s (112 atoms, 1 k-point) to 19 min (140 atoms, 6 k-points) on 16 vCPUs (AMD EPYC), summing to 4.1 h.", "r²SCAN+U single point, with its SCF unconverged, 2 runs (6 k-points, spin-polarised): 29 min (112 atoms) and 61 min (140 atoms) on 16 vCPUs (AMD EPYC).", "r²SCAN+U single point, 2 runs (6 k-points, spin-polarised): 44 min (112 atoms) and 2.0 h (140 atoms) on 32 vCPUs.", "PBEsol+U single point, 2 runs (28 atoms, 32 k-points, spin-polarised): 19 to 30 s each on 4 vCPUs (AMD EPYC).", "PBEsol+U search for the lowest filling of the orbitals (28 atoms, 15 k-points, spin-polarised, light settings): 2.3 min on 4 vCPUs (AMD EPYC).", "PBEsol+U relaxation, 2 runs (28 atoms, spin-polarised): 23 s (32 k-points, 7 steps) and 38 s (160 k-points, 2 steps) on 16 vCPUs (AMD EPYC).", "PBEsol+U single point with band energies, 2 runs (28 atoms, 160 k-points, spin-polarised): 35 s (bands at 5 k-points) and 65 s (bands at 77 k-points) on 16 vCPUs (AMD EPYC).", "PBEsol+U DFPT permittivity and Born charges with their ground state (28 atoms, 64 k-points, 64-point k-mesh for the field's response in a reduced basis, spin-polarised): 9.0 min on 16 vCPUs (AMD EPYC).", "phono3py and FourPhonon, phonon Boltzmann transport with three-phonon scattering and randomly sampled four-phonon processes, after a fit of force constants to given forces (14 atoms, 729 three-phonon q-points): 5.0 min on 16 vCPUs (Intel Xeon).", "Together these used 182 vCPU-hours."]}}